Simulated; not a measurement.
{"title": "A matched pair for the selective deposition of HfO₂: Hf(NMe₂)₄, with SiMe₂(NMe₂)₂ as the inhibitor, on W(110) and on HfO₂", "precursor": "Hf(NMe₂)₄ [tetrakis(dimethylamido)hafnium]", "inhibitor": "SiMe₂(NMe₂)₂ [bis(dimethylamino)dimethylsilane]", "co-reactant": "H₂O [water]", "series": ["Selective deposition: Hf(NMe₂)₄ [tetrakis(dimethylamido)hafnium], after SiMe₂(NMe₂)₂ [bis(dimethylamino)dimethylsilane], on two surfaces. The first is each member in turn, and the second is amorphous HfO₂ with 6.7 OH per nm²", "Selective deposition: Hf(NMe₂)₄ [tetrakis(dimethylamido)hafnium], after each inhibitor, on two surfaces. The first is bare W(110), and the second is amorphous HfO₂ with 6.7 OH per nm²", "Selective deposition: Hf(NMe₂)₄ [tetrakis(dimethylamido)hafnium], after SiMe₂(NMe₂)₂ [bis(dimethylamino)dimethylsilane], on two surfaces. The first is bare W(110), and the second is each member in turn"], "method": "Plane-wave PAW DFT, on periodic slabs. Learned potentials quenched any glass and proposed the poses and paths, and r²SCAN+rVV10 refined the lowest, so it gives the structures, bond lengths and charges. The other functionals' energies are single points on those structures, with hybrids only where the slab has a gap. A lower pose or path may exist, and only a few sorts of first reaction were searched. On a layer those were up to three sorts at what is left of the surface, and one attack on the inhibitor.", "known_errors": "Such calculations failed our test of whether they predict a measured selectivity. A kinetic rule, which we fixed beforehand, turned their energies into a call of growth on one surface, on the other, or with no selectivity. It was right for 22 of 50 published cases (44%), where always saying “no selectivity” is right for 25. Of the 25 selective cases it got 6 and had 3 backwards, and it called 9 of the other 25 selective. Where all the functionals agreed it was right for 19 of 38. On 24 further cases it got 11, as does that same guess. This tests the slabs, the energies and that rule together, and says nothing of any one energy's accuracy. The simpler comparisons of rates that are given here weren't tested themselves, and neither they nor the methods' agreement should be read as a forecast of whether or where a film grows. Each surface is one small, ideal patch, which is taken to stay as it is. A rate is that of the most reactive site that was found, however scarce, so a face with few such sites can seem as reactive as one with many. Steps, grain boundaries, dirt, later reactions, the precursor's decomposition in the gas and the growth of nuclei are left out, so a ratio of first steps' rates isn't a film's selectivity. This method's transition states missed our check against measurements: r²SCAN+rVV10 put 18 of 19, mostly of small molecules on silicon and metals, lower against the gas than experiments do, and was off by 0.38 eV on average (76% of their mean size, or 3.7 decades in a rate at 250 °C), and rev-vdW-DF2 by 0.30 eV (59%). A second check judged r²SCAN+rVV10's mean errors by pass marks that we fixed beforehand. Its measurements are mostly of small molecules, and its desorptions mostly of weakly bound ones, near 200 K. The 55 free-energy barriers to desorption from metals were 22% off, mostly too high, which passes, but is no better than guessing one value for all (rev-vdW-DF2 was 30% off, mostly too low, and misses). Without Au and Ag r²SCAN+rVV10's error is 32%, which would miss. The 31 on bare oxides and graphite were 18% off, which passes (rev-vdW-DF2 was 29% off, and misses). The 20 prefactors of desorption were 1.5 decades off, mostly too high, which only just passes, but is no better than guessing one value for all. The 16 free-energy barriers to a first reaction on metals were 26% off, mostly too low, which misses (rev-vdW-DF2 was 26% off, mostly too low, and misses). The 14 free-energy barriers to a layer's decomposition on metals were 51% off, mostly too high, which misses, and is no better than guessing one value for all (rev-vdW-DF2 was 50% off, and misses). The worst was four times too high, in a perfect layer that left its fragments no free site, and 3 more layers gave no value. The 10 chances that a precursor reacts at a collision were 4.2 decades off, too high in 8, which misses, and is no better than guessing one value for all (rev-vdW-DF2 was 4.0 decades off, too high in 8, and misses). About half of those references are our estimates from the dose that saturates a face, whereas the calculation is for its best site. The 12 chances that H₂ or CH₄ reacts at a collision with a metal were 1.6 decades off, too high in 12, which passes (rev-vdW-DF2 was 1.0 decades off, too high in 10, and passes). The 43 full layers' densities were 27% off, which misses. On metals the outcome was right for 42 of 43 molecules that react on heating, and 18 of 27 that leave whole, which misses. Another 5 of its slowest cases hadn't ended. No rate was checked for a precursor of Mo, Ru or Hf, on a native oxide, or for any precursor on a layer.", "definitions": "Energies are electronic ones, in eV, with no zero-point term. A binding energy, a top and a reaction energy count from the surface and the molecule apart, and are negative where they lie lower. A reaction's top is its highest saddle, or what stands in for one, and its products may lie higher still. Its barrier is that top above the whole molecule's bound state, as it's given. No barrier was searched between that state and the gas or a path's start, so the desorption barrier is taken as the binding's size. A reaction's values are those of the site where its path was followed, and its product may lie lower at another. A table of the fastest reaction's rates takes each method's own fastest at each temperature. But on a layer each reaction's way in from the gas was followed too, and gives the top where it's the harder step. A layer's loss counts from the intact layer, with any co-reactant apart. It's that of one of the better-held molecules, so a weaker one may go sooner, and the last ones later. A method that has no value for it is given r²SCAN+rVV10's in the fates. Those and the uptakes are a freshly dosed layer's, before any co-reactant. A star marks what is bound to the surface, and ·H a molecule or ligand that has taken up a hydrogen.", "rates": {"about": "Rates are by transition-state theory, from each named method's energies on r²SCAN+rVV10's structures, with a value for each temperature. The spread is the range of the methods' logarithms. rev-vdW-DF2 and optB88-vdW are close kin, so their agreement shows little. Gases are ideal, with their translation, rigid rotation, symmetry number and spin. Calculated vibrations are r²SCAN+rVV10's harmonic ones, of the whole molecule and of the surface's light atoms that it engages. A small imaginary one counts as real, and any under 50 cm⁻¹ is raised to that. Estimated vibrations come from a rule of ours, which turns a gas's rigid motions into soft vibrations and is fitted to calculated ones, so their prefactors are only typical ones. On 919 calculated states, most of them outside that fit, it misses the free energy's thermal part by 12% on average (about 13-fold in a rate at 280 °C), and by far more with bulky ligands, so it's shifted to match a like calculated state where there is one. For a bulky precursor that is bonded or reacting on an insulator's layer, that shift instead comes from fits of ours to how tightly its structure is held, made on about 4,000 calculated states. With each face left out in turn, they miss those states' thermal part by 5% on average (about threefold in a rate at 250 °C). They're less sure in the most crowded states, and at a top that is no saddle. On a conductor's layer the same fits are used, and are less sure, since they were made on insulators. They're corrected there by half of their mean miss on the clean face, for that precursor or else for others. Every site is taken to cover 0.2 nm², to match the calculated one, to ignore its neighbours and to trap each molecule that strikes it while it's empty. Desorption follows from that by detailed balance. “At once” marks a constant over kT/h, about 10¹³ s⁻¹, where this theory fails and no spread is given. A reaction's rate is how fast an unreacted site is converted for good, if that were its only reaction. A product can fall back until its by-product leaves, or until a further step uses it up, which is assumed to take a second. Only the time that a site spends unreacted is counted, so a rate can exceed that step's. A reaction with no barrier, whose product lies below the bound molecule, is taken straight from the gas, with no wait as that molecule, so its rate is an upper limit. A layer's group that leaves as a molecule counts as lost only once it's in the gas. An H atom that splits off an arriving molecule on a metal is assumed not to return. The rate includes the wait for a molecule, so it can't exceed the collisions, and methods that all reach that limit may still differ on the barrier. Tunnelling, other conformers and a weakly bound molecule's free gliding are left out, so the spread isn't the whole error. These are single steps on an ideal face, and not rates of growth.", "celsius": [150, 250, 350], "pressures_Pa": {"precursor": 10, "inhibitor": 100, "co-reactant": 100}}, "surfaces": {"W(110)": {"is": "bare W(110)", "work_function_eV": {"r²SCAN+rVV10": 4.99}}, "HfO₂": {"is": "amorphous HfO₂ with 6.7 OH per nm²", "note": "This is one patch of 1.2 nm² of one glass, whose sites differ from each other and from other patches'.", "slab's_band_edges_from_the_vacuum_eV": {"r²SCAN+rVV10": {"highest_filled": -5.69, "lowest_empty": -1.4}, "HSE06-D3(BJ)": {"highest_filled": -6.39, "lowest_empty": -1.07}}}}, "precursor_on_the_clean_surfaces": {"W(110)": {"cell": "1.13 nm², 64 atoms before the gas, 3×3 k-points and 510 eV", "whole_molecule": {"held_by": "3 bonds between its Hf and the face's W and 3 bonds between its N and the face's W", "shortest_distances_Å": {"its Hf to the face's W": 2.97, "its N to the face's W": 2.3}, "its_most_stretched_bond": "Hf–N, by 7%", "bader_charge_of_the_bound_molecule_e": -0.37, "binding_energy_eV": {"r²SCAN+rVV10": -4.02, "rev-vdW-DF2": -3.41, "optB88-vdW": -3.36, "spread": "0.66 eV (16%)"}, "vibrations": "calculated", "desorption": {"log10_rate_constant_per_second": {"r²SCAN+rVV10": [-23.7, -14.6, -8.5], "rev-vdW-DF2": [-16.6, -8.8, -3.6], "optB88-vdW": [-15.9, -8.3, -3.2], "spread": [7.8, 6.3, 5.3]}}}, "fastest_reaction_by_r²SCAN+rVV10_at_250_C": {"equation": "Hf(NMe₂)₄ → C₈H₂₃HfN₄* + H*, by C–H scission", "sort": "scission of one of its C–H bonds", "lengths_at_its_top_Å": {"C–H, parting": 1.48}, "bader_charge_of_the_gas's_atoms_at_its_end_e": -1.24, "reaction_energy_eV": {"r²SCAN+rVV10": -4.89, "rev-vdW-DF2": -4.13, "optB88-vdW": -3.96, "spread": "0.93 eV (19%)"}, "vibrations": "calculated"}, "other_reactions": [{"equation": "Hf(NMe₂)₄ → Hf(NMe₂)₃* + NMe₂*", "doubts": ["Some of these results are doubtful; see the notes after them."], "r²SCAN+rVV10": {"reaction_energy_eV": -4.24}, "notes_on_the_results": {"doubts": ["At 250 °C its product mostly falls back.", "One of its bonds parts where no saddle was located, so its saddle is that of another stage."]}}]}, "HfO₂": {"cell": "1.19 nm², 105 atoms before the gas, 1×1 k-points and 540 eV", "doubts": ["Some of these results are doubtful; see the notes after them."], "whole_molecule": {"held_by": "1 bond between its Hf and the face's O, 1 bond between its N and the face's Hf and 1 hydrogen bond between its N and the face's H", "shortest_distances_Å": {"its Hf to the face's O": 2.13, "its N to the face's Hf": 2.33, "its N to the face's H": 1.88}, "its_most_stretched_bond": "Hf–N, by 11%", "bader_charge_of_the_bound_molecule_e": 0.07, "binding_energy_eV": {"r²SCAN+rVV10": -2.19, "rev-vdW-DF2": -1.83, "optB88-vdW": -2.14, "HSE06-D3(BJ)": -2.18, "ωB97M-V": -2.24, "spread": "0.41 eV (19%)"}, "vibrations": "calculated", "desorption": {"log10_rate_constant_per_second": {"r²SCAN+rVV10": [-2.5, 2.2, 5.5], "rev-vdW-DF2": [1.7, 5.7, 8.3], "optB88-vdW": [-1.9, 2.7, 5.9], "HSE06-D3(BJ)": [-2.4, 2.3, 5.5], "ωB97M-V": [-3.2, 1.7, 5.0], "spread": [4.9, 4.0, 3.3]}}}, "fastest_reaction_by_r²SCAN+rVV10_at_250_C": {"equation": "O–H* + Hf(NMe₂)₄ → O–Hf(NMe₂)₃* + HNMe₂", "doubts": ["Some of these results are doubtful; see the notes after them."], "sort": "exchange of its NMe₂ with the face's O–H", "lengths_at_its_top_Å": {"O–H, parting": 1.1, "H–N, forming": 1.5, "Hf–O, forming": 2.56}, "desorption_barrier_of_the_by_product_eV": {"r²SCAN+rVV10": 1.08, "rev-vdW-DF2": 0.94, "optB88-vdW": 1.08, "HSE06-D3(BJ)": 0.92, "ωB97M-V": 1.17, "spread": "0.25 eV (23%)"}, "vibrations": "calculated and estimated", "notes_on_the_results": {"doubts": ["Another proposed path, which might be lower, came to nothing in DFT."]}}, "other_reactions": [{"equation": "Hf(NMe₂)₄ → HfC₈H₂₄N₄(H)*, with what it took from the face in brackets", "no_result": "DFT followed it, but its top, its product or its rate was unsound, so its values are left out. As calculated it wasn't clearly faster than those that are given, though it might be."}, {"equation": "Hf(NMe₂)₄ → Hf(NMe₂)₃* + NMe₂*", "no_result": "DFT followed it, but its top, its product or its rate was unsound, so its values are left out. As calculated it wasn't clearly faster than those that are given, though it might be."}], "notes_on_the_results": {"doubts": ["The face has rearranged under the bound molecule, in that 1 of its Hf–O bonds parted. The binding includes that, and no barrier to it was searched for."]}}}, "inhibitor_on_the_clean_surfaces": {"W(110)": {"cell": "1.13 nm², 64 atoms before the gas, 3×3 k-points and 510 eV", "whole_molecule": {"held_by": "2 bonds between its N and the face's W", "shortest_distances_Å": {"its N to the face's W": 2.38}, "its_most_stretched_bond": "Si–N, by 5%", "bader_charge_of_the_bound_molecule_e": -0.11, "binding_energy_eV": {"r²SCAN+rVV10": -1.95, "rev-vdW-DF2": -1.6, "optB88-vdW": -1.61, "spread": "0.35 eV (18%)"}, "vibrations": "calculated", "desorption": {"log10_prefactor_per_second_at_250_C": 20.9, "log10_rate_constant_per_second": {"r²SCAN+rVV10": [-1.4, 2.9, 5.7], "rev-vdW-DF2": [2.7, 6.2, 8.5], "optB88-vdW": [2.5, 6.1, 8.4], "spread": [4.1, 3.3, 2.8]}}}, "fastest_reaction_by_r²SCAN+rVV10_at_250_C": {"equation": "SiMe₂(NMe₂)₂ → C₆H₁₇N₂Si* + H*, by C–H scission", "sort": "scission of one of its C–H bonds", "lengths_at_its_top_Å": {"C–H, parting": 1.41}, "bader_charge_of_the_gas's_atoms_at_its_end_e": -0.96, "vibrations": "calculated and estimated", "log10_prefactor_per_second_at_250_C": 12.4}, "other_reactions": [{"equation": "SiMe₂(NMe₂)₂ → SiMe₂(NMe₂)* + NMe₂*", "doubts": ["Some of these results are doubtful; see the notes after them."], "notes_on_the_results": {"doubts": ["On its path the molecule comes near its periodic image, so the values include that contact.", "Its reaction energy is that of a lower form of the product, to which no way was calculated."]}}]}, "HfO₂": {"cell": "1.19 nm², 105 atoms before the gas, 1×1 k-points and 540 eV", "whole_molecule": {"held_by": "1 bond between its N and the face's Hf", "shortest_distances_Å": {"its N to the face's Hf": 2.64}, "its_most_stretched_bond": "Si–N, by 5%", "bader_charge_of_the_bound_molecule_e": 0.03, "binding_energy_eV": {"r²SCAN+rVV10": -1.23, "rev-vdW-DF2": -0.95, "optB88-vdW": -1.27, "HSE06-D3(BJ)": -1.35, "ωB97M-V": -1.39, "spread": "0.44 eV (36%)"}, "vibrations": "calculated", "desorption": {"log10_prefactor_per_second_at_250_C": 19.9, "log10_rate_constant_per_second": {"r²SCAN+rVV10": [6.8, 9.3, 11.0], "rev-vdW-DF2": [10.1, 12.0, "at once"], "optB88-vdW": [6.4, 9.0, 10.7], "HSE06-D3(BJ)": [5.3, 8.1, 10.0], "ωB97M-V": [5.0, 7.8, 9.7], "spread": [5.1, 4.2, null]}}}, "fastest_reaction_by_r²SCAN+rVV10_at_250_C": {"equation": "O–H* + SiMe₂(NMe₂)₂ → O–SiMe₂(NMe₂)* + HNMe₂", "sort": "exchange of its NMe₂ with the face's O–H", "lengths_at_its_top_Å": {"O–H, parting": 1.02, "H–N, forming": 1.61, "Si–O, forming": 2.42}, "reaction_energy_with_the_by_product_in_the_gas_eV": {"r²SCAN+rVV10": -1.39, "rev-vdW-DF2": -1.27, "optB88-vdW": -1.4, "HSE06-D3(BJ)": -1.47, "ωB97M-V": -1.35, "spread": "0.20 eV (14%)"}, "desorption_barrier_of_the_by_product_eV": {"r²SCAN+rVV10": 0.76, "rev-vdW-DF2": 0.74, "optB88-vdW": 0.87, "HSE06-D3(BJ)": 0.85, "ωB97M-V": 0.75, "spread": "0.13 eV (17%)"}, "vibrations": "calculated", "log10_prefactor_per_second_at_250_C": 11.0}, "other_reactions": [{"equation": "SiMe₂(NMe₂)₂ → SiMe₂(NMe₂)* + NMe₂*", "doubts": ["Some of these results are doubtful; see the notes after them."], "notes_on_the_results": {"doubts": ["At 250 °C its product mostly falls back.", "Its reaction energy is that of a lower form of the product, to which no way was calculated."]}}]}}, "inhibitor_layers": {"W(110)": {"form": "a layer of SiC₄H₁₂N and C₂H₆N from SiMe₂(NMe₂)₂, held by Si–W and N–W bonds (SiMe₂(NMe₂)₂ → SiC₄H₁₂N* + C₂H₆N*)", "molecules_in_the_cell": 2, "molecules_per_nm2": 1.3, "height_Å": 4.6, "bonds_to_the_face_of_its_largest_fragment": {"Si–W": {"for_each_molecule": 2.0, "mean_Å": 2.73}, "N–W": {"for_each_molecule": 1.0, "mean_Å": 2.28}}, "share_of_the_face_hidden_from_above": 0.83, "widest_opening_from_above_Å": 2.0, "widest_opening_with_one_missing_Å": 6.2, "energy_of_adding_the_first_eV": {"r²SCAN+rVV10": -3.34, "rev-vdW-DF2": -3.0, "optB88-vdW": -2.93, "spread": "0.41 eV (12%)"}, "loss_by_heat": {"equation": "C₄H₁₂NSi* → CH₃* + C₃H₉NSi*", "doubts": ["Only the scission of one of each molecule's Si–C bonds was searched. Its other bonds may part far sooner.", "Some of these results are doubtful; see the notes after them."], "reaction_energy_eV": {"r²SCAN+rVV10": 0.48, "rev-vdW-DF2": 0.46, "optB88-vdW": 0.49, "spread": "0.03 eV (6%)"}, "vibrations": "calculated and estimated", "log10_rate_of_crossing_its_top_per_molecule_per_second": {"r²SCAN+rVV10": [4.2, 5.9, 7.0], "rev-vdW-DF2": [4.4, 6.0, 7.1], "optB88-vdW": [4.0, 5.7, 6.9], "spread": [0.4, 0.3, 0.2]}, "notes_on_the_results": {"doubts": ["By r²SCAN+rVV10 at 250 °C its product mostly falls back, so its rate of crossing is an upper limit on its decomposing by this path.", "In C₄H₁₂NSi* → CH₃* + C₃H₉NSi* nothing was followed to the gas. Its products lie where the path ended, which may be far above their lowest places. So the molecule may decompose nearly as fast as it crosses that top."]}}, "loss_by_H₂O": {"equation": "C₄H₁₂NSi* + H₂O → C₄H₁₃NOSi + H*", "doubts": ["Some of these results are doubtful; see the notes after them."], "reaction_energy_with_the_by_product_in_the_gas_eV": {"r²SCAN+rVV10": 0.48, "rev-vdW-DF2": 0.45, "optB88-vdW": 0.45, "spread": "0.03 eV (6%)"}, "vibrations": "calculated", "log10_rate_per_molecule_per_second": {"r²SCAN+rVV10": [-5.7, -0.9, 2.3], "rev-vdW-DF2": [-2.1, 1.9, 2.4], "optB88-vdW": [-2.4, 1.7, 2.1], "spread": [3.6, 2.8, 0.3]}, "notes_on_the_results": {"doubts": ["Its path passes through a minimum at -1.71 eV in r²SCAN+rVV10, and its rate includes the wait there, with another state's vibrations standing in for that minimum's.", "The layer is crowded, in that its weakest molecule gains 0.4 eV less than a lone one in r²SCAN+rVV10. Any one molecule's loss can relieve that, so a fast loss may only thin the layer."]}}}, "HfO₂": {"form": "a layer of SiC₄H₁₂N from SiMe₂(NMe₂)₂, held by Si–O bonds, in place of some of the face's H (SiMe₂(NMe₂)₂ + H* → SiC₄H₁₂N* + C₂H₇N)", "molecules_in_the_cell": 2, "molecules_per_nm2": 1.7, "height_Å": 3.8, "bonds_to_the_face": {"Si–O": {"for_each_molecule": 1.0, "mean_Å": 1.63}}, "hydrogen_bonds": {"the face's O–H to its N": {"for_each_molecule": 1.0, "mean_Å": 1.73}}, "share_of_the_face_hidden_from_above": 0.65, "widest_opening_from_above_Å": 3.9, "widest_opening_with_one_missing_Å": 8.4, "face's_protons_left_in_the_cell": {"O–H": 6}, "energy_of_adding_the_first_eV": {"r²SCAN+rVV10": -1.39, "rev-vdW-DF2": -1.26, "optB88-vdW": -1.4, "HSE06-D3(BJ)": -1.47, "ωB97M-V": -1.35, "spread": "0.21 eV (15%)"}, "loss_by_heat": {"equation": "C₄H₁₂NOSi* + H* → C₄H₁₃NOSi", "note": "In r²SCAN+rVV10 its top is crossed far faster than this, and the rate is set by the escape of what leaves.", "reaction_energy_with_the_by_product_adsorbed_eV": {"r²SCAN+rVV10": 0.96, "rev-vdW-DF2": 1.02, "optB88-vdW": 0.99, "HSE06-D3(BJ)": 0.99, "ωB97M-V": 0.86, "spread": "0.16 eV (17%)"}, "reaction_energy_with_the_by_product_in_the_gas_eV": {"r²SCAN+rVV10": 2.64, "optB88-vdW": 2.71, "HSE06-D3(BJ)": 2.67, "ωB97M-V": 2.68}, "vibrations": "calculated", "log10_rate_per_molecule_per_second": {"r²SCAN+rVV10": [-11.4, -5.6, -1.7], "rev-vdW-DF2": [-9.0, -3.6, 0.0], "optB88-vdW": [-12.2, -6.2, -2.2], "HSE06-D3(BJ)": [-11.7, -5.9, -1.9], "ωB97M-V": [-11.9, -6.0, -2.0], "spread": [3.2, 2.6, 2.2]}}, "loss_by_H₂O": {"equation": "C₄H₁₂NOSi* + H₂O → C₄H₁₃NOSi + OH*", "note": "In r²SCAN+rVV10 its top is crossed far faster than this, and the rate is set by the escape of what leaves.", "reaction_energy_with_the_by_product_adsorbed_eV": {"r²SCAN+rVV10": -0.1, "rev-vdW-DF2": -0.01, "optB88-vdW": -0.12, "HSE06-D3(BJ)": -0.01, "ωB97M-V": -0.11, "spread": "0.11 eV (110%)"}, "reaction_energy_with_the_by_product_in_the_gas_eV": {"r²SCAN+rVV10": 0.99, "rev-vdW-DF2": 0.94, "optB88-vdW": 1.13, "HSE06-D3(BJ)": 1.14, "ωB97M-V": 1.01, "spread": "0.20 eV (20%)"}, "vibrations": "calculated", "log10_rate_per_molecule_per_second": {"r²SCAN+rVV10": [-3.0, -0.9, 0.6], "rev-vdW-DF2": [-2.5, -0.4, 0.9], "optB88-vdW": [-4.8, -2.3, -0.6], "HSE06-D3(BJ)": [-4.9, -2.4, -0.7], "ωB97M-V": [-3.3, -1.1, 0.4], "spread": [2.4, 2.0, 1.6]}}}}, "precursor_on_a_full_layer": {"W(110)": {"note": "These take the layer as given, though r²SCAN+rVV10 doesn't show it to stay at 150 or 250 or 350 °C.", "cell": "1.48 nm², with 138 atoms in the slab and its layer, 2×2 k-points and a cutoff of 510 eV", "whole_molecule": {"held_by": "no bond or hydrogen bond, going by distances", "shortest_distances_Å": {"its C to an inhibitor's H": 2.64}, "height_of_its_Hf_above_the_undisturbed_layer's_highest_heavy_atom_Å": 3.3, "bader_charge_of_the_bound_molecule_e": 0.0, "binding_energy_eV": {"r²SCAN+rVV10": -0.78, "rev-vdW-DF2": -0.64, "optB88-vdW": -0.93, "spread": "0.29 eV (37%)"}, "vibrations": "estimated", "desorption": {"log10_prefactor_per_second_at_250_C": 19.1, "log10_rate_constant_per_second": {"r²SCAN+rVV10": [11.2, 12.7, "at once"], "rev-vdW-DF2": [12.8, "at once", "at once"], "optB88-vdW": [9.4, 11.3, 12.5], "spread": [3.4, null, null]}}}, "fastest_reaction_by_r²SCAN+rVV10_at_250_C": {"equation": "Hf(NMe₂)₄ → C₈H₂₃HfN₄* + H*, by C–H scission", "doubts": ["Some of these results are doubtful; see the notes after them."], "sort": "scission of one of its C–H bonds", "lengths_at_its_top_Å": {"C–H, parting": 1.58}, "vibrations": "estimated", "log10_prefactor_per_second_at_250_C": 10.9, "notes_on_the_results": {"doubts": ["By r²SCAN+rVV10 at 250 °C its H could return within a second, so its rate holds only if that H is carried off.", "Its saddle wasn't followed down to the reactants and the products.", "The search moved inhibitors by up to 2.2 Å across the face, and the energies include that. No barrier to those moves was calculated, so the layer may block more than this shows."]}}, "other_reactions": [{"equation": "Hf(NMe₂)₄ → Hf(NMe₂)₃* + NMe₂*", "doubts": ["Some of these results are doubtful; see the notes after them."], "notes_on_the_results": {"doubts": ["At 250 °C its product mostly falls back.", "Its saddle wasn't followed down to the reactants and the products.", "The search moved inhibitors by up to 2.6 Å across the face, and the energies include that. No barrier to those moves was calculated, so the layer may block more than this shows."]}}]}, "HfO₂": {"cell": "1.19 nm², with 139 atoms in the slab and its layer, 1×1 k-points and a cutoff of 540 eV", "not_searched": ["The clean face's reaction Hf(NMe₂)₄ → Hf(NMe₂)₃* + NMe₂* wasn't searched here."], "whole_molecule": {"held_by": "no bond or hydrogen bond, going by distances", "shortest_distances_Å": {"its Hf to an inhibitor's H": 3.09}, "height_of_its_Hf_above_the_undisturbed_layer's_highest_heavy_atom_Å": 0.4, "bader_charge_of_the_bound_molecule_e": 0.01, "binding_energy_eV": {"r²SCAN+rVV10": -0.91, "rev-vdW-DF2": -0.74, "optB88-vdW": -1.16, "HSE06-D3(BJ)": -1.03, "ωB97M-V": -1.04, "spread": "0.42 eV (46%)"}, "vibrations": "estimated", "desorption": {"log10_prefactor_per_second_at_250_C": 19.1, "log10_rate_constant_per_second": {"r²SCAN+rVV10": [9.6, 11.4, 12.7], "rev-vdW-DF2": [11.6, 13.0, "at once"], "optB88-vdW": [6.6, 9.0, 10.6], "HSE06-D3(BJ)": [8.2, 10.3, 11.7], "ωB97M-V": [8.0, 10.1, 11.6], "spread": [5.0, 4.0, null]}}}, "other_reactions": [{"equation": "Hf(NMe₂)₄ → HfC₈H₂₄N₄(H)*, with what it took from the face in brackets", "doubts": ["Some of these results are doubtful; see the notes after them."], "notes_on_the_results": {"doubts": ["At 250 °C its product mostly falls back.", "Its product has a HfC₈H₂₅N₄ with no bond to the face or the layer. Whether that would stay wasn't calculated."]}}, {"equation": "O–[C₄H₁₂NSi]* + Hf(NMe₂)₄ → O–Hf(NMe₂)₃* + [C₄H₁₂NSi]NMe₂, where the inhibitor's group is in square brackets", "doubts": ["Some of these results are doubtful; see the notes after them."], "r²SCAN+rVV10": {"reaction_energy_with_the_by_product_in_the_gas_eV": -0.34}, "notes_on_the_results": {"doubts": ["Its saddle wasn't followed down to the reactants and the products.", "Other bonds changed too, or an inhibitor was pushed up, and the energies include that."]}}]}}, "precursor_on_a_layer_with_one_molecule_missing": {"W(110)": {"note": "These take the layer as given, though r²SCAN+rVV10 doesn't show it to stay at 150 or 250 or 350 °C.", "cell": "1.48 nm², with 111 atoms in the slab and its layer, 2×2 k-points and a cutoff of 510 eV", "not_searched": ["No further reaction was searched, since in the learned potential the precursor reacts freely with the face itself."], "whole_molecule": {"held_by": "bonding of its N to the face's W and bonding of its Hf to the face's W", "shortest_distances_Å": {"its Hf to the face's W": 3.2, "its N to the face's W": 2.24}, "height_of_its_Hf_above_the_undisturbed_layer's_highest_heavy_atom_Å": -0.7, "bader_charge_of_the_bound_molecule_e": -0.26, "binding_energy_eV": {"rev-vdW-DF2": -1.96, "optB88-vdW": -2.12}, "vibrations": "estimated", "desorption": {"log10_prefactor_per_second_at_250_C": 24.5, "log10_rate_constant_per_second": {"r²SCAN+rVV10": [-4.1, 1.4, 5.1], "rev-vdW-DF2": [1.6, 6.0, 9.0], "optB88-vdW": [-0.3, 4.5, 7.7], "spread": [5.7, 4.6, 3.9]}}}, "fastest_reaction_by_r²SCAN+rVV10_at_250_C": {"equation": "Hf(NMe₂)₄ → C₈H₂₃HfN₄* + H*, by C–H scission", "sort": "scission of one of its C–H bonds", "lengths_at_its_top_Å": {"C–H, parting": 1.48}, "reaction_energy_eV": {"r²SCAN+rVV10": -2.94, "rev-vdW-DF2": -2.41, "optB88-vdW": -2.52, "spread": "0.53 eV (18%)"}, "vibrations": "estimated", "log10_prefactor_per_second_at_250_C": 13.1}}, "HfO₂": {"cell": "1.19 nm², with 122 atoms in the slab and its layer, 1×1 k-points and a cutoff of 540 eV", "not_searched": ["The clean face's reaction Hf(NMe₂)₄ → Hf(NMe₂)₃* + NMe₂* wasn't searched here."], "whole_molecule": {"held_by": "hydrogen bonding of its N to the face's H", "shortest_distances_Å": {"its N to the face's H": 1.82}, "height_of_its_Hf_above_the_undisturbed_layer's_highest_heavy_atom_Å": -1.7, "bader_charge_of_the_bound_molecule_e": 0.08, "binding_energy_eV": {"r²SCAN+rVV10": -1.45, "rev-vdW-DF2": -1.22, "optB88-vdW": -1.71, "HSE06-D3(BJ)": -1.71, "ωB97M-V": -1.49, "spread": "0.49 eV (34%)"}, "vibrations": "estimated", "desorption": {"log10_prefactor_per_second_at_250_C": 19.1, "log10_rate_constant_per_second": {"r²SCAN+rVV10": [3.1, 6.2, 8.2], "rev-vdW-DF2": [5.9, 8.4, 10.1], "optB88-vdW": [0.1, 3.7, 6.2], "HSE06-D3(BJ)": [0.0, 3.7, 6.1], "ωB97M-V": [2.7, 5.8, 7.9], "spread": [5.9, 4.7, 4.0]}}}, "fastest_reaction_by_r²SCAN+rVV10_at_250_C": {"equation": "O–H* + Hf(NMe₂)₄ → O–Hf(NMe₂)₃* + HNMe₂", "doubts": ["Some of these results are doubtful; see the notes after them."], "sort": "exchange of its NMe₂ with the face's O–H", "lengths_at_its_top_Å": {"O–H, parting": 1.16, "H–N, forming": 1.38, "Hf–O, forming": 2.03}, "reaction_energy_with_the_by_product_in_the_gas_eV": {"r²SCAN+rVV10": -1.95, "rev-vdW-DF2": -1.66, "optB88-vdW": -2.05, "HSE06-D3(BJ)": -2.17, "ωB97M-V": -2.04, "spread": "0.51 eV (26%)"}, "vibrations": "estimated", "log10_prefactor_per_second_at_250_C": 8.1, "notes_on_the_results": {"doubts": ["Other bonds changed too, or an inhibitor was pushed up, and the energies include that."]}}, "other_reactions": [{"equation": "Hf(NMe₂)₄ → HfC₈H₂₄N₄(H)*, with what it took from the face in brackets, where the product has changes beyond this equation (1 more N–H bond formed with the surface's H)", "doubts": ["Some of these results are doubtful; see the notes after them."], "r²SCAN+rVV10": {"reaction_energy_eV": -3.18}, "notes_on_the_results": {"doubts": ["Other bonds changed too, or an inhibitor was pushed up, and the energies include that."]}}, {"doubts": ["Its top is a structure with a sum of its reacting bonds' lengths held where, in DFT's own scan along that, the force on its spring changed sign.", "Some of these results are doubtful; see the notes after them."], "r²SCAN+rVV10": {"reaction_energy_with_the_by_product_in_the_gas_eV": -0.28}, "notes_on_the_results": {"doubts": ["Its top is a constrained structure, and no saddle.", "Other bonds changed too, or an inhibitor was pushed up, and the energies include that."]}}, {"equation": "Hf(NMe₂)₄ → its products* (H–N formed)", "doubts": ["Some of these results are doubtful; see the notes after them."], "r²SCAN+rVV10": {"reaction_energy_eV": -2.06}, "notes_on_the_results": {"doubts": ["No barrier was found.", "At 250 °C its product mostly falls back.", "That nothing hinders its way from the gas is the learned potential's finding alone.", "Other bonds changed too, or an inhibitor was pushed up, and the energies include that."]}}]}}, "comparison": {"about": "These are calculated steps on ideal slabs, and no forecast of whether or where a film grows, even where the methods agree. A rule that we built on such steps called 22 of 50 published cases of selective deposition rightly (44%), where always saying “no selectivity” gets 25. What follows comes from the same states as the rates above. The precursor's uptake is how often an empty site gains it for at least a second. Where the bound molecule stays that long, every collision is assumed to count, less any that a calculated saddle before that state turns back. Otherwise it's the collisions times the chance of its likeliest reaction that leaves its central atom there. It has a range where a product can fall back or carry that atom off, or where the whole molecule, if it ignored its neighbours, would fill most sites but leaves within a second, as the further step that uses that state up takes a second or no time. Where r²SCAN+rVV10 has a by-product leave within that second, its calculated exit is the further step, and gives no range. By our own criterion the inhibitor stays where a lone molecule takes the layer's form within 100 s at 100 Pa, and then can't return to the gas within a second. A form that loses an H to a metal, or an acidic one to a bare metallic nitride's N or a metal's adsorbed O (whose hop to the metal is assumed), stays instead unless it's over 0.2 eV uphill in free energy, with that H adsorbed or gone as H₂ at 0.1 Pa, and always where we lack the H's energy. The layer is then taken to be complete, unless heat removes one of its molecules, or takes one over the top of a scission on a metal (other than a β hydrogen's), within a second, which may only thin it, and the precursor then has no rate. Nor has it where a form that wouldn't last crosses such a top, or loses one of two fragments other than H, sooner than it returns to the gas. Otherwise, where no form stays the surface is taken to be clean, though a few molecules may still break there, and where only another form does, whose layer wasn't calculated, the precursor has no rate. A layer is full by our own cut-off on what a further molecule gains, and a missing molecule's site is as it was before the inhibitor came. Further bonds, cross-links and reactions of a molecule's leftover ligands are left out, and only a few sorts of loss were searched. A form that has given off a by-product is assumed not to return, though on a hydroxylated oxide it might, by taking a neighbouring OH's proton.", "the_inhibitor's_fate": {"W(110)": {"note": "These leave out a possible way of decomposing, which wasn't searched.", "r²SCAN+rVV10": ["thins or decomposes", "thins or decomposes", "thins or decomposes"], "rev-vdW-DF2": ["thins or decomposes", "thins or decomposes", "thins or decomposes"], "optB88-vdW": ["thins or decomposes", "thins or decomposes", "thins or decomposes"]}, "HfO₂": {"r²SCAN+rVV10": ["stays", "stays", "stays"], "rev-vdW-DF2": ["stays", "stays", "stays"], "optB88-vdW": ["stays", "stays", "stays"], "HSE06-D3(BJ)": ["stays", "stays", "stays"], "ωB97M-V": ["stays", "stays", "stays"]}}, "log10_of_the_precursor's_uptake_on_W(110)_over_that_on_HfO₂": {"without the inhibitor": {"r²SCAN+rVV10": [0.0, 0.0, 0.0], "rev-vdW-DF2": [0.0, 0.0, 0.2], "optB88-vdW": [0.0, 0.0, 0.0], "spread": [0.0, 0.0, 0.2]}}, "at_250_C": {"the inhibitor": "By r²SCAN+rVV10, on W(110) the inhibitor thins or decomposes, and on HfO₂ it stays. On W(110) heat breaks up a better-held molecule of the layer in very roughly 10^-6 s (C₄H₁₂NSi* → CH₃* + C₃H₉NSi*, +0.5 eV), though its fragments may rejoin. What that leaves can differ from the calculated gap. On W(110) H₂O removes a better-held molecule of the layer in about 10^1 s (C₄H₁₂NSi* + H₂O → C₄H₁₃NOSi + H*, +0.5 eV), which may only thin it, as it's crowded. What that leaves can differ from the calculated gap. On HfO₂ H₂O removes a better-held molecule of the layer in about 10^1 s (C₄H₁₂NOSi* + H₂O → C₄H₁₃NOSi + OH*, +1.0 eV). What that leaves can differ from the calculated gap. On HfO₂ one more molecule would still lower the free energy, by about 0.7 eV, so a real layer may be denser, and may block better. On HfO₂ each of its molecules keeps a reactive group on its Si, whose further reactions are left out. The film's own surface is like HfO₂, so in this model further doses of the inhibitor would fare on the film as they do there.", "without the inhibitor": "By r²SCAN+rVV10, on W(110) the precursor binds by 4.0 eV and stays, and is assumed to be taken up at every collision, which is an upper limit, as any barrier on its way in is left out. On HfO₂ the precursor is taken up by reacting (O–H* + Hf(NMe₂)₄ → O–Hf(NMe₂)₃* + HNMe₂), at about 10^4 s⁻¹. Its calculated uptake is within tenfold on the two by all 3 methods. It's over 1 s⁻¹ on both by all 3 methods."}}, "run_times": {"about": "Measured hours of all the calculations that this pair draws on, most of which other records share. A card is a GPU.", "programs": ["dft", "dft", "PET-MAD-S 1.6.0", "simple-dftd3 1.7"], "r²SCAN+rVV10": {"core_hours": 1650.24}, "rev-vdW-DF2": {"core_hours": 140.42}, "optB88-vdW": {"core_hours": 149.9}, "HSE06-D3(BJ)": {"core_hours": 99.77, "card_hours": 0.29}, "ωB97M-V": {"core_hours": 176.34, "card_hours": 0.7}, "searches, and other runs": {"core_hours": 757.64, "card_hours": 0.35}}}